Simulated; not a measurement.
{"material": "A free film of tetragonal (P4₂/nmc) ZrO2 with (110) faces, 2 layers of cations thick, at its crystal's own lattice, with 2 × (O replaced by 2 F) on each face of the cell", "series": ["A free film of tetragonal (P4₂/nmc) ZrO2 with (110) faces, 2 layers of cations thick, at its crystal's own lattice, with both faces ended alike. What changes is the ending.", "A free film of tetragonal (P4₂/nmc) ZrO2 with (110) faces, at its crystal's own lattice, with 2 × (O replaced by 2 F) on each face of the cell. What changes is the thickness.", "A free film of a compound in the phase tetragonal (P4₂/nmc) with (110) faces, 2 layers of cations thick, at its crystal's own lattice, with 2 × (O replaced by 2 F) on each face of the cell. What changes is the compound.", "A free film of ZrO2 with faces that come from the fluorite cube's {100}, 2 layers of cations thick, at its crystal's own lattice, with 2 × (O replaced by 2 F) on each face of the cell. What changes is the phase and its face."], "method": "Plane-wave PAW DFT in VASP 6.6.1, with static nuclei and a 600 eV cutoff, on a neutral periodic film of Zr4F8O4 with 14 Å of vacuum and a dipole correction. It was cut from the crystal's r²SCAN+rVV10 structure (indexed on a cell of 3.595, 3.595 and 5.204 Å at 90.0°, 90.0° and 90.0°), with a face of 5.084 × 5.204 Å at 90.0°. Energies are on a 2×2 k-mesh that is shifted off Γ. Levels are on a 2×2 one with Γ, which can miss a band's edge, and so are HSE06's energies, as differences from r²SCAN+rVV10's. One-shot HSE06 is HSE06's energy and levels on r²SCAN+rVV10's orbitals, without self-consistency. There is no vibrational energy, substrate or electrode. The learned potential PET-MAD, with an electrostatic term of ours, relaxed 519 arrangements of a face on 1 cut of the crystal, with the inside held, and then 12 whole films. It also relaxed 3 starts made from the forms that like films take at another thickness or strain, in a smaller cell or in a like compound. With steps from PET-MAD, r²SCAN+rVV10 relaxed 6 structures, and this is the lowest. The others ended +0.00, +0.00, +0.00, +0.35 and +0.35 eV from it. One that only DFT keeps may have little or no barrier against leaving its phase. No larger cell was searched, and no other phase unless this film or a like one fell into it. Every atom was free, with no symmetry. The other functionals' values are single points on that structure and on its crystal's. By our own marks, a film keeps its phase if at most a twentieth of its middle layers' bonds break, as few are new, and as vectors they lie within 0.3 Å of the crystal's on average, and keep 40% of the differences between their lengths. A bond that moves by over 1.2 Å counts as broken.", "known_errors": ["We have no measured energy for this sort of ending.", "The crystals' ionisation energies in HSE06, one-shot or self-consistent, against 9 from photoemission on oxides and GaN: 7% off on average (our mark is 10%), and 3 are too large in size; the changes between them are 71% off (mark 50%), and 24 of 27 go the right way. This missed our marks.", "A search with twice the effort, from another seed, found a lower form, by over 0.02 J/m², in 3 of 34 films with an ending or moved ions that keep their phase. The largest gain was 0.09 J/m², or 8% of their mean surface energy.", "The records give the forms so found, but a film with no such start may have missed as much.", "In PBEsol, Quantum ESPRESSO's energies for each area differ from VASP's by 1.1% on average, in 82 of our bare films.", "On average over the 319 of our bare ZrO2 films that had both, one-shot HSE06 differs from self-consistent HSE06 by 0.2% in the energy for each area, +0.05 eV (+0.6%) in the ionisation energy and +0.12 eV (+2.4%) in the gap."], "doubts": ["Some of these results are doubtful; see the notes after them."], "thickness_at_the_crystal's_density_nm": 0.51, "r²SCAN+rVV10_phase": "Of the 16 bonds that its middle has as cut, it has broken 4, and it has made 0 new. As vectors they lie 0.66 Å from the crystal's, and have 234% of the differences between their lengths. The coordination there is 6.9. So it has left its phase, as it was cut.", "energies": {"about": "The film's energy over that of its crystal and the gases, for the area of its two faces, so it's their mean. The cell takes up 8 HF and gives off 4 H2O, as free molecules at 0 K.", "excess_energy_J_per_m2": {"r²SCAN+rVV10": -1.463, "r²SCAN": -1.595, "PBEsol": -1.359, "LDA": -1.517, "one-shot HSE06": -1.482, "HSE06": -1.485}, "the_compound's_usual_phase": "monoclinic (P2₁/c)", "the_film's_energy_over_that_phase's_crystal_and_the_gases_meV_per_cation": {"r²SCAN+rVV10": -1146.7, "r²SCAN": -1236.8, "PBEsol": -1043.6, "LDA": -1197.9, "one-shot HSE06": -1126.7, "HSE06": -1130.3}, "its_own_crystal's_part_of_that_meV_per_cation": {"r²SCAN+rVV10": 60.9, "r²SCAN": 79.8, "PBEsol": 78.7, "LDA": 54.7, "one-shot HSE06": 96.6, "HSE06": 95.3}, "coverage": "7.56 × (O replaced by 2 F) per nm²", "energy_of_the_change_from_the_bare_film_eV": {"for": "each (O replaced by 2 F)", "r²SCAN+rVV10": -3.621, "r²SCAN": -3.541, "PBEsol": -3.228, "LDA": -3.592, "one-shot HSE06": -3.385, "HSE06": -3.384, "methods_agree_on_the_sign": "yes"}}, "r²SCAN+rVV10_stress": {"about": "The film's stress beyond its crystal's, as the mean of its two faces. It's positive where a face would shrink, and x is along the cell's first axis.", "excess_stress_N_per_m": {"xx": -0.44, "yy": -2.24, "xy": 0.0}}, "levels_eV": {"the_top's_vacuum_over_the_bottom's": {"r²SCAN+rVV10": 0.0, "r²SCAN": 0.0, "PBEsol": 0.0, "LDA": 0.0, "HSE06": 0.0}, "about_the_edges": "Against the vacuum beside each face. The film's own edges are its last filled and first empty levels, wherever in the film they lie.", "the_film's_own_edges": {"r²SCAN+rVV10": {"top": {"ionisation_energy": 7.92, "electron_affinity": 3.27}, "bottom": {"ionisation_energy": 7.92, "electron_affinity": 3.27}, "gap": 4.65}, "one-shot HSE06": {"top": {"ionisation_energy": 8.67, "electron_affinity": 2.76}, "bottom": {"ionisation_energy": 8.67, "electron_affinity": 2.76}, "gap": 5.91}, "HSE06": {"top": {"ionisation_energy": 8.7, "electron_affinity": 2.88}, "bottom": {"ionisation_energy": 8.7, "electron_affinity": 2.88}, "gap": 5.81}}}, "r²SCAN+rVV10_structure": {"about": "Coordinations are Hoppe's effective ones, with their weighted bond lengths. An anion's charge is Bader's, with its hydrogens'. A face's anions are those down to 1.2 Å under its outer layer of cations.", "space_group_within_0.05_A": "P2_1/c", "its_cut_leaves_two_like_faces": true, "the_crystal": {"coordination": 6.7, "bond_A": 2.156, "bader_charge_e": 2.69, "anions": ["8 O on 4 cations at 2.23 Å, -1.34 e"]}, "layers_of_cations_from_the_top": {"coordination": [6.9, 6.9], "bond_A": [2.096, 2.096], "bader_charge_e": [2.79, 2.79]}, "spacings_between_them_A": [2.825], "their_changes_from_the_crystal's_percent": [11.1], "each_face's_anions_and_any_foreign_ones_inside": {"top": ["4 F on 2 cations at 2.12 Å, -0.75 e", "2 O on 3 cations at 2.08 Å, -1.29 e"], "bottom": ["4 F on 2 cations at 2.12 Å, -0.75 e", "2 O on 3 cations at 2.08 Å, -1.29 e"]}, "cell_A": [[5.084, 0.0, 0.0], [0.0, 5.204, 0.0], [0.0, 0.0, 19.3]], "fractional_positions": {"F": "0.1931 0.7859 0.6365; 0.2989 0.2859 0.6365; 0.7050 0.8865 0.6109; 0.7870 0.3866 0.6109; 0.2046 0.1202 0.3891; 0.2867 0.6204 0.3891; 0.6928 0.2211 0.3635; 0.7984 0.7210 0.3635", "Zr": "0.0335 0.0853 0.5732; 0.4583 0.5853 0.5732; 0.9582 0.4217 0.4268; 0.5334 0.9217 0.4268", "O": "0.2967 0.8901 0.5140; 0.1949 0.3902 0.5140; 0.7967 0.1167 0.4860; 0.6947 0.6166 0.4860"}}, "notes_on_the_results": {"doubts": ["This film has left the phase that it was cut from, so its values are those of what it became, and its energy for each area isn't that phase's surface energy. ", "The bare film keeps this phase only while its symmetry is held, and the ending's energy counts from that held film."]}, "run_times": ["a crystal's r²SCAN+rVV10 relaxation in VASP, with steps from PET-MAD, 10 runs (12 to 24 atoms): 274 to 1,537 s each on 16 vCPUs (AMD EPYC, Intel Xeon).", "a search of the faces with the learned potential PET-MAD, 5 runs (12 to 16 atoms): 58 to 256 s each on 16 vCPUs (AMD EPYC, Intel Xeon).", "a film's r²SCAN+rVV10 relaxation in VASP, with steps from PET-MAD, 12 runs (12 to 16 atoms): 163 to 1,588 s each on 8 vCPUs (AMD EPYC, Intel Xeon).", "relaxations with the learned potential PET-MAD, 4 runs (12 to 16 atoms): 25 to 37 s each on 8 vCPUs (AMD EPYC, Intel Xeon).", "a film's single points in VASP, in r²SCAN+rVV10, r²SCAN, PBEsol and the LDA, with Bader's charges by critic2, 2 runs (12 to 16 atoms): 269 to 276 s each on 8 vCPUs (AMD EPYC).", "a film's one-shot HSE06 single point in VASP, after one in r²SCAN+rVV10, 2 runs (12 to 16 atoms): 97 to 127 s each on 16 vCPUs (AMD EPYC, Intel Xeon).", "a film's HSE06 single point in VASP, after one in r²SCAN+rVV10, 2 runs (12 to 16 atoms): 419 to 593 s each on 16 vCPUs (AMD EPYC, Intel Xeon).", "a crystal's single points in VASP, in r²SCAN+rVV10, r²SCAN, PBEsol and the LDA, with Bader's charges by critic2 (12 atoms): 221 s on 8 vCPUs (AMD EPYC).", "a crystal's one-shot HSE06 single point in VASP, after one in r²SCAN+rVV10, 3 runs (12 atoms): 158 to 197 s each on 8 vCPUs (AMD EPYC).", "a crystal's HSE06 single point in VASP, after one in r²SCAN+rVV10 (12 atoms): 736 s on 16 vCPUs (AMD EPYC).", "a crystal's single points in VASP, in r²SCAN+rVV10, r²SCAN, PBEsol and the LDA, with Bader's charges by critic2, 2 runs (12 atoms): 155 to 179 s each on 16 vCPUs (AMD EPYC).", "a crystal's HSE06 single point in VASP, after one in r²SCAN+rVV10, 2 runs (12 atoms): 952 to 1,148 s each on 32 vCPUs (AMD EPYC).", "a crystal's r²SCAN+rVV10 relaxation in VASP, with steps from PET-MAD, 2 runs (12 atoms): 330 to 446 s each on 8 vCPUs (Intel Xeon).", "a molecule's r²SCAN+rVV10 relaxation in VASP, and its single points in the other functionals, 2 runs (2 to 3 atoms): 457 to 496 s each on 16 vCPUs (AMD EPYC)."]}